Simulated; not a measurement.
{"formula": "Hf2C", "space_group": "Pnma", "property": "plasma frequency and Fermi velocity", "method": {"name": "r²SCAN", "program": "The DFT code and BoltzTraP2 26.3.1", "known_error": "In our tests on 28 metals, its plasma frequencies missed the measured ones by 13% in the median and were mostly too high, most of all in the magnets Fe and FeSn, at 1.7 and 2.6 times the measured."}, "notes": ["BoltzTraP2 interpolated the bands from 190 irreducible k-points. The sums over the Fermi surface are at 300 K, without spin–orbit coupling. The plasma frequency is Drude's, unscreened. All electrons are taken to have one mean free path λ, which isn't calculated. Correlations that make electrons heavier are left out."], "values": {"plasma_frequency_eV": 3.36, "rms_fermi_velocity_1e5_m_per_s": 3.64, "resistivity_times_mean_free_path_1e-16_ohm_m2": 17.0, "lowest_plasma_frequency_eV": 2.71, "highest_plasma_frequency_eV": 4.36, "resistivity_times_mean_free_path_along_best_axis_1e-16_ohm_m2": 10.4, "resistivity_times_mean_free_path_along_worst_axis_1e-16_ohm_m2": 29.2}, "structure": {"cell": {"a": 10.997, "b": 3.344, "c": 5.357}, "sites": [["Hf", "4c", 0.0273, 0.25, 0.242], ["Hf", "4c", 0.2193, 0.25, 0.8181], ["C", "4c", 0.3721, 0.25, 0.5345]], "relaxed_in": "r²SCAN", "starting_structure": "a calculated one from the Alexandria database"}, "ground_state": {"method": "r²SCAN", "program": "dft", "energy_above_hull_meV_per_atom": 57, "magnetic_order": "none"}, "notes_on_the_results": {"notes": ["The plasma frequency is 4.36 eV along b, 2.74 along a and 2.71 along c, with a root mean square of 3.36. On their own k-mesh, these sums have 0.54 states per eV and atom at the Fermi level.", "The resistivity times λ is 10.4 × 10⁻¹⁶ Ω m² along b, 21.4 along c and 29.2 along a, with a harmonic mean of 17.0.", "The remaining notes are on the crystal's structure and ground state.", "Another structure of this formula, one built by analogy with a form of Ti₂C, in space group Fd-3m, lies 49 meV per atom below the crystal."]}, "run_times": {"this_property": ["r²SCAN single point with band energies, 3 runs (12 atoms, 240 k-points): from 8 s (bands at 78 k-points) to 29 s (bands at 190 k-points) on 16 vCPUs, summing to 56 s.", "BoltzTraP2, band interpolation and Boltzmann transport, 2 runs (12 atoms, 8 bands): 4 s (78 irreducible k-points) and 6 s (190 irreducible k-points) on 4 vCPUs (AMD EPYC).", "Together these used 16 vCPU-minutes."]}}